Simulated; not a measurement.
{"material": "amorphous Zr₀.₈Ta₀.₂O₂.₁ on monolayer WSe₂", "family": "amorphous insulators on monolayer channels", "design": {"channel": "WSe2", "host": "Zr", "guest": "Ta", "share": 0.2, "nitrogen": 0}, "what": "one cell of amorphous Zr₀.₈Ta₀.₂O₂.₁", "formula": "Ta6Zr24O63", "method": "Quenched from the melt with the learned potential PET-MAD, which also gave the vibrations, and relaxed with its cell in r²SCAN (our DFT code). The gap with vibrations is from one snapshot, so its difference from the gap at rest is noisy. A gap is at Γ. It passes over one filled level for every 20 anions, and up to as many empty ones that are spread over fewer than ten atoms. The optical permittivity is from r²SCAN in VASP.", "check_against_measurements": {"summary": "This method failed its check, against 20 barriers for holes by photoemission on MoS₂ and WS₂ of one or more layers. A change of insulator was 1.31 eV off (root mean square), where 0.5 was allowed and predicting no change gives 1.28. The values were 1.0 eV off, and the worst, one each of TiO₂ and ZnO, 2.5 eV. Three changes of channel on silica were 0.95 eV off, against 0.57. Six conduction edges by internal photoemission were from 0.4 eV too low to 1.4 eV too high. These figures are from before hydrogen was tethered to the anions in the melt. The channel's gap, which the barrier for electrons subtracts, is unchecked, as are the density, the permittivity and the bonds.", "properties": {}}, "caveats": ["By our own rule, a cell is partly crystallised if its cations' strongest Bragg peak is over half a perfect crystal's. Glassy ones have 0.15 to 0.4 of it, and some lie between.", "The hybrid's gaps of these glasses can miss those of real films by about 2 eV either way. Silica's is 9.9 eV against a measured 8.9 (Afanas'ev and Stesmans, 2000)."], "quench_ps": 13.8, "partly_crystallised": false, "density_g_cm3": 5.715, "optical_permittivity_zz": 4.388, "gap_ev": {"r2scan": 4.125, "hse06": 5.199, "dielectric_dependent_pbe0": 5.76, "dielectric_dependent_pbe0_with_vibrations": 5.445}, "cations": {"Ta": {"anions_around": 6.0, "median_bond_angstrom": 1.986}, "Zr": {"anions_around": 6.583, "median_bond_angstrom": 2.125}}, "largest_force_left_ev_angstrom": 0.042, "structure_from_learned_potential": {"lattice_angstrom": [[10.846, 0.0, 0.0], [0.0, 10.846, 0.0], [0.0, 0.0, 10.846]], "sites_fractional": [["O", 0.7133, 0.8191, 0.7803], ["Ta", 0.7731, 0.6642, 0.7072], ["O", 0.7311, 0.0802, 0.6902], ["Zr", 0.5017, 0.2664, 0.4194], ["O", 0.928, 0.1887, 0.2015], ["O", 0.3252, 0.5756, 0.2383], ["O", 0.0597, 0.3872, 0.4549], ["Zr", 0.5346, 0.3299, 0.7324], ["Zr", 0.2837, 0.8982, 0.9533], ["Zr", 0.0827, 0.6451, 0.9968], ["O", 0.0961, 0.5812, 0.6852], ["O", 0.1023, 0.17, 0.7694], ["O", 0.1746, 0.9766, 0.0831], ["Ta", 0.4653, 0.6281, 0.5579], ["O", 0.6312, 0.1238, 0.4486], ["O", 0.6723, 0.9997, 0.9465], ["O", 0.1323, 0.8726, 0.5759], ["Zr", 0.8415, 0.7914, 0.4141], ["O", 0.4163, 0.102, 0.3511], ["Zr", 0.5816, 0.9743, 0.7555], ["O", 0.2611, 0.2282, 0.0944], ["O", 0.5783, 0.2925, 0.9102], ["O", 0.888, 0.0825, 0.9239], ["O", 0.8283, 0.461, 0.2609], ["O", 0.1423, 0.1723, 0.3408], ["Zr", 0.9892, 0.4235, 0.6444], ["O", 0.7062, 0.9013, 0.4263], ["O", 0.515, 0.4901, 0.4679], ["Zr", 0.836, 0.8787, 0.9296], ["O", 0.1978, 0.9355, 0.3104], ["Zr", 0.7204, 0.4657, 0.4296], ["Zr", 0.5601, 0.8971, 0.0548], ["Zr", 0.2751, 0.0827, 0.2135], ["O", 0.6597, 0.1576, 0.1442], ["O", 0.4402, 0.7441, 0.4208], ["O", 0.9316, 0.0831, 0.5418], ["O", 0.919, 0.5691, 0.0492], ["Zr", 0.0387, 0.8681, 0.1842], ["O", 0.8063, 0.3002, 0.0144], ["Ta", 0.7781, 0.1768, 0.5414], ["O", 0.4718, 0.1414, 0.7631], ["O", 0.9571, 0.9155, 0.7711], ["Ta", 0.4301, 0.711, 0.2387], ["O", 0.3946, 0.2748, 0.5791], ["O", 0.5236, 0.8819, 0.2433], ["Zr", 0.0603, 0.7694, 0.7025], ["O", 0.9068, 0.6747, 0.8243], ["O", 0.1781, 0.7733, 0.8599], ["O", 0.3352, 0.3399, 0.3321], ["Zr", 0.8369, 0.4603, 0.9228], ["O", 0.7314, 0.6417, 0.3702], ["O", 0.8619, 0.9616, 0.1239], ["O", 0.5694, 0.6334, 0.2016], ["O", 0.1012, 0.421, 0.1841], ["Zr", 0.9713, 0.345, 0.2869], ["O", 0.4196, 0.0442, 0.0756], ["Zr", 0.7672, 0.6313, 0.1697], ["O", 0.3878, 0.7879, 0.0799], ["O", 0.8707, 0.271, 0.6735], ["O", 0.8931, 0.747, 0.5896], ["O", 0.2281, 0.5271, 0.9444], ["Zr", 0.4138, 0.2012, 0.9697], ["O", 0.8366, 0.5185, 0.5779], ["O", 0.3162, 0.6516, 0.6422], ["O", 0.9073, 0.7333, 0.243], ["O", 0.3347, 0.3181, 0.8298], ["Ta", 0.8189, 0.1266, 0.085], ["O", 0.454, 0.4937, 0.7147], ["O", 0.9871, 0.42, 0.828], ["Zr", 0.9382, 0.1002, 0.7504], ["O", 0.1456, 0.7188, 0.1441], ["Zr", 0.2802, 0.4157, 0.1569], ["Zr", 0.2633, 0.5057, 0.7611], ["O", 0.4655, 0.8895, 0.883], ["O", 0.6439, 0.3183, 0.5736], ["Zr", 0.2184, 0.2906, 0.4675], ["O", 0.9878, 0.8124, 0.0068], ["O", 0.2193, 0.1212, 0.5645], ["O", 0.5014, 0.931, 0.5995], ["O", 0.6898, 0.5083, 0.0443], ["O", 0.9655, 0.9228, 0.3577], ["Zr", 0.0999, 0.0045, 0.4549], ["O", 0.8328, 0.2995, 0.4275], ["O", 0.2841, 0.0685, 0.8633], ["O", 0.6116, 0.3575, 0.3007], ["Zr", 0.5338, 0.9543, 0.4203], ["Zr", 0.6335, 0.3477, 0.1088], ["Ta", 0.27, 0.1822, 0.7255], ["O", 0.7102, 0.7771, 0.0478], ["O", 0.7163, 0.5176, 0.7878], ["O", 0.1878, 0.3581, 0.654], ["O", 0.6185, 0.6794, 0.6126], ["O", 0.4493, 0.3552, 0.0868]]}, "structure_after_r2scan": {"lattice_angstrom": [[10.46, 0.062, -0.158], [0.062, 11.006, 0.181], [-0.158, 0.181, 10.816]], "sites_fractional": [["O", 0.7249, 0.8434, 0.7723], ["Ta", 0.7701, 0.6812, 0.7075], ["O", 0.7122, 0.093, 0.6949], ["Zr", 0.4911, 0.2541, 0.4283], ["O", 0.8622, 0.1887, 0.2147], ["O", 0.3674, 0.5466, 0.2234], ["O", 0.0537, 0.4161, 0.4521], ["Zr", 0.53, 0.3384, 0.7311], ["Zr", 0.2871, 0.8849, 0.9231], ["Zr", 0.1027, 0.636, 0.0349], ["O", 0.0854, 0.5802, 0.6806], ["O", 0.1365, 0.1816, 0.8354], ["O", 0.1877, 0.9594, 0.0634], ["Ta", 0.4499, 0.6385, 0.5636], ["O", 0.6366, 0.1142, 0.4435], ["O", 0.6846, 0.9947, 0.9676], ["O", 0.136, 0.8743, 0.5649], ["Zr", 0.8406, 0.7891, 0.4055], ["O", 0.4079, 0.1024, 0.3539], ["Zr", 0.5747, 0.9726, 0.7529], ["O", 0.3022, 0.2118, 0.1042], ["O", 0.6111, 0.3118, 0.891], ["O", 0.8891, 0.0948, 0.9033], ["O", 0.8088, 0.4513, 0.2547], ["O", 0.0929, 0.1944, 0.3678], ["Zr", 0.9782, 0.4298, 0.6383], ["O", 0.6881, 0.8862, 0.3751], ["O", 0.5161, 0.5048, 0.4817], ["Zr", 0.8595, 0.8816, 0.9234], ["O", 0.1882, 0.9613, 0.3023], ["Zr", 0.7108, 0.4656, 0.4352], ["Zr", 0.5612, 0.8602, 0.0525], ["Zr", 0.3146, 0.0429, 0.1846], ["O", 0.6279, 0.171, 0.1048], ["O", 0.4128, 0.7387, 0.411], ["O", 0.9183, 0.0624, 0.5503], ["O", 0.9269, 0.5669, 0.0527], ["Zr", 0.0478, 0.8742, 0.1892], ["O", 0.8211, 0.3042, 0.0204], ["Ta", 0.7749, 0.1713, 0.5515], ["O", 0.4747, 0.1407, 0.7917], ["O", 0.9962, 0.92, 0.7819], ["Ta", 0.3901, 0.7093, 0.2286], ["O", 0.3838, 0.2546, 0.5892], ["O", 0.4513, 0.905, 0.2334], ["Zr", 0.0756, 0.7653, 0.6971], ["O", 0.9076, 0.6954, 0.8235], ["O", 0.1864, 0.7333, 0.8661], ["O", 0.3256, 0.3351, 0.3464], ["Zr", 0.8302, 0.4667, 0.9245], ["O", 0.7348, 0.6363, 0.3641], ["O", 0.8939, 0.9761, 0.107], ["O", 0.5687, 0.7054, 0.1872], ["O", 0.1015, 0.4048, 0.1866], ["Zr", 0.9636, 0.3267, 0.2889], ["O", 0.4264, 0.0239, 0.0262], ["Zr", 0.7677, 0.635, 0.168], ["O", 0.3786, 0.7717, 0.0568], ["O", 0.8975, 0.2579, 0.6747], ["O", 0.8934, 0.7536, 0.5856], ["O", 0.2294, 0.5056, 0.9709], ["Zr", 0.4678, 0.2083, 0.9819], ["O", 0.8169, 0.5292, 0.5879], ["O", 0.2987, 0.6673, 0.6517], ["O", 0.9201, 0.7324, 0.2442], ["O", 0.3509, 0.3152, 0.8383], ["Ta", 0.8027, 0.1244, 0.0574], ["O", 0.4385, 0.5004, 0.7112], ["O", 0.9742, 0.4292, 0.8242], ["Zr", 0.9891, 0.1059, 0.7505], ["O", 0.1841, 0.7179, 0.1868], ["Zr", 0.2883, 0.393, 0.1506], ["Zr", 0.2523, 0.5086, 0.7746], ["O", 0.4845, 0.8568, 0.8751], ["O", 0.6357, 0.3114, 0.5741], ["Zr", 0.1988, 0.3012, 0.4809], ["O", 0.0092, 0.7976, 0.0185], ["O", 0.164, 0.1376, 0.5961], ["O", 0.4919, 0.9437, 0.5925], ["O", 0.6827, 0.515, 0.0517], ["O", 0.9575, 0.9266, 0.3531], ["Zr", 0.0879, 0.0142, 0.4549], ["O", 0.8346, 0.3095, 0.4458], ["O", 0.2839, 0.0024, 0.7778], ["O", 0.5991, 0.3533, 0.3178], ["Zr", 0.5219, 0.9519, 0.4129], ["Zr", 0.6628, 0.3559, 0.141], ["Ta", 0.282, 0.1734, 0.7381], ["O", 0.7368, 0.7729, 0.0328], ["O", 0.7061, 0.5442, 0.794], ["O", 0.1829, 0.3679, 0.6643], ["O", 0.5995, 0.7088, 0.6178], ["O", 0.4746, 0.3641, 0.0861]]}, "run_times": ["r²SCAN and HSE06 on the channel in our DFT code, 2 runs (3 to 12 atoms): 24 to 45 s each on 16 vCPUs (AMD EPYC, Intel Xeon).", "melt, quench and vibrations of the glass with PET-MAD, 6 runs (93 atoms): 1,764 to 1,951 s each on 4 vCPUs (AMD EPYC).", "r²SCAN relaxation of the glass in our DFT code, 6 runs (93 atoms): 109 to 373 s each on 16 vCPUs (AMD EPYC, Intel Xeon).", "levels of the glass in our DFT code, once with HSE06 and twice with dielectric-dependent PBE0, 6 runs (93 atoms): 173 to 375 s each on 16 vCPUs (AMD EPYC).", "melt and quench of the film with PET-MAD, 16 runs (136 atoms): 1,748 to 2,314 s each on 4 vCPUs (AMD EPYC).", "relaxation of the sheet on the film with PET-MAD and D3, 16 runs (172 atoms): 433 to 1,012 s each on 4 vCPUs (AMD EPYC).", "r²SCAN+rVV10 relaxation of the stack in our DFT code, 16 runs (172 atoms): 80 to 228 s each on 16 vCPUs (AMD EPYC, Intel Xeon)."]}